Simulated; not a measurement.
{"formula": "TiIrCu", "space_group": "Cmcm", "property": "optical response and colour of a metal", "method": {"name": "r²SCAN", "program": "dft", "known_error": "In our tests on 21 metals, its reflectance near 633 nm missed the measured one by 4 percentage points in the median, but by 19 to 28 in copper, TiN and AuAl₂, and in an earlier test by 38 in VN."}, "notes": ["The spectrum is that of independent particles, without local fields or spin–orbit coupling. The free electrons' damping isn't calculated, but taken as 0.1 eV. The transitions between bands are smeared by 0.1 eV, and their lifetimes, which would smooth peaks and dips, are left out.", "A reflectance is a flat surface's at normal incidence, and the colour is that of its mirror reflection in daylight. They and ε are means over polarisations. The film is free-standing and has that mean ε, and the sunlight is AM1.5G. The sphere is far smaller than the wavelength, and a value for a range is a mean over photon energy. The dip is the lowest clear local minimum from 390 to 750 nm, and its place is only rough.", "r²SCAN puts the filled d bands of Cu too high, so any transitions from them begin too low, in a true metal by some tenths of an eV.", "The lowest plasmon is taken as the first energy at which ε₁ rises through zero with an ε₂ under 2, or under 5 if that zero is sharp. The strongest peak of energy loss can lie far higher. Over 8 eV ε₁ often grazes zero, so the plasmon can be many eV wide, and another zero could have counted. Its energy hasn't been tested against measurement."], "values": {"unscreened_plasma_energy_of_free_electrons_eV": 3.75, "least_unscreened_plasma_energy_over_polarisations_eV": 3.13, "polarisation_of_plasmon_and_onset": "along a", "lowest_plasmon_eV": 13.15, "interband_onset_eV": null, "reflectance_percent": {"450 nm": 53, "550 nm": 51, "633 nm": 54, "650 nm": 55}, "permittivity_at_633_nm": {"ε1": 2.3, "ε2": 22}, "dip_in_reflectance": {"wavelength_nm": 480, "reflectance_percent": 51}, "interband_ε2": {"0.5 eV": 103, "0.75 eV": 51, "1 eV": 32, "1.25 eV": 24, "1.5 eV": 22, "2 eV": 22, "3 eV": 24, "5 eV": 9.7}, "colour_CIELAB": {"L*": 77, "a*": 2, "b*": -1, "C*": 2}, "sunlight_absorbed_by_an_opaque_piece_percent": 41, "daylight_through_a_10_nm_film_percent": 21, "width_of_hyperbolic_range_eV": 0.0, "absorption_of_a_small_sphere_in_water_um2_per_um3": {"400 to 700 nm": 11, "700 to 1350 nm": 5.1}, "mean_interband_ε2_from_800_to_2500_nm": 40}, "structure": {"cell": {"a": 4.185, "b": 8.541, "c": 4.855}, "sites": [["Ti", "4c", 0, 0.2876, 0.25], ["Ir", "4c", 0, 0.6058, 0.25], ["Cu", "4a", 0, 0, 0]], "relaxed_in": "r²SCAN", "starting_structure": "a guess, made by putting other elements into a known structure and scaling its cell"}, "ground_state": {"method": "r²SCAN", "program": "dft", "energy_above_hull_meV_per_atom": 99, "magnetic_order": "none"}, "notes_on_the_results": {"notes": ["The free electrons' plasma energy is 3.75 eV (4.2 along a, 3.1 along b and 3.8 along c). The plasmon is given for light polarised along a, where the crystal conducts best. That polarisation's ε₁ first rises through zero at 1.70 eV, but with an ε₂ of 18 that is too damped to count as a plasmon. The lowest zero that is sharp, or has little loss, is the plasmon at 13.15 eV.", "For light polarised along a, the ε₂ of the transitions between bands is already over 1 at 0.3 eV, the lowest energy that is looked at, so no onset is given. A clear window, in which it stays under 1 just above the plasmon, is looked for only where the plasmon lies under 5 eV.", "At 633 nm, by axis, ε is 2.5 + 18i along a, 6.7 + 26i along b and −2.2 + 23i along c. Depending on the polarisation, it reflects 50% along a, 54% along b and 58% along c, a contrast of 7 points by the unrounded values.", "The absorption of a small sphere of it in water has no strong, clear peak between 0.5 and 5 eV, but rises to 52 μm² per μm³ by 5 eV. The sphere's plasmon needs ε₁ near −3.5 and a small ε₂.", "From 0.97 eV to 1.69 eV, ε₁ is negative for one polarisation and positive for another, and that is the widest of several such stretches. But to count as hyperbolic it has to be larger in size than ε₂ in both, and no such range is 0.05 eV wide. Within that stretch it comes nearest at 1.28 eV, where ε is −12 + 21i along a, 11 + 22i along b and −6.1 + 33i along c."]}, "run_times": {"this_property": ["r²SCAN single point with independent-particle optics (6 atoms, 672 k-points, 336-point k-mesh for the optics, 97 bands, k·p interpolation between the k-points): 77 s on 4 vCPUs (AMD EPYC)."]}}